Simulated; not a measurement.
{"formula": "Ag2Cr3NbS8", "space_group": "P222_1", "property": "relaxed structure and formation energy", "method": {"name": "r²SCAN", "program": "dft", "known_error": "On compounds other than oxides and halides in our tests, it missed measured formation enthalpies by 0.06 eV per atom and volumes by 1.6% on average. Its competing phases and elements may have used any of our builds. Put on one zero, their energies agreed within 0.13 meV per atom in nine of ten, but about one magnetic run in fifty ended in another state."}, "notes": ["A learned potential took the relaxation's first steps, and DFT finished it. No distortion of lower symmetry was looked for, except any that an order of spins or orbitals brings, so the crystal may be unstable against one.", "The hull is built from a list of measured and predicted phases of these elements, in the same method. Most of those were relaxed by a learned potential and then loosely by DFT, which in a few left the potential's cell as it was.", "In our tests the cohesive energies of 22 transition metals missed by 0.4 eV per atom on average, and a compound carries its elements' errors in proportion.", "A label such as Cr1 counts that element's sites, in the structure's order.", "The formation energy is relative to fcc Ag, antiferromagnetic bcc Cr, bcc Nb and orthorhombic S₈.", "Its gap is called direct or indirect in the zone of the magnetic cell, which is twice as large as the crystal's primitive cell and folds its bands.", "r²SCAN can choose the wrong magnetic order, or give one to a crystal that really has none."], "caution": "Some of these results are doubtful; see the notes after them.", "values": {"formation_energy_eV_per_atom": -0.867, "energy_above_hull_meV_per_atom": 10, "cohesive_energy_eV_per_atom": 4.17, "band_gap_eV": 0.29, "gap_is_direct": true, "least_direct_gap_eV": 0.29, "density_g_per_cm3": 4.43, "volume_Å3_per_atom": 19.29, "magnetic_order": "antiferromagnetic", "kind_of_order_is_decided_in_this_method": true, "net_moment_μB_per_formula_unit": 0.0, "dimensions_of_bonding": 3, "is_polar": false, "nearest_neighbours_Å": {"Cr–S": 2.41, "Nb–S": 2.42, "Ag–S": 2.43}, "neighbours": {"Ag": "4 S (1 at 2.43, 1 at 2.44 and 2 at 2.47 Å) [AgS₄ tetrahedron, angles 106 to 114°]", "Cr1, Cr2 and Cr3": "6 S at 2.41 to 2.46 Å [CrS₆ octahedron, angles 82 to 100°]", "Nb": "6 S (2 at 2.42, 2 at 2.46 and 2 at 2.53 Å) [NbS₆ octahedron, angles 82 to 100°]", "S1": "3 Cr at 2.41 Å and 1 Ag at 2.43 Å", "S2, S3 and S4": "1 Nb at 2.42 to 2.53 Å, 2 Cr at 2.42 to 2.46 Å and 1 Ag at 2.44 to 2.47 Å"}, "shortest_distances_of_other_pairs_Å": {"Cr–Nb": 3.53, "Cr–Cr": 3.64}, "lowest_mixture_of_other_formulas": [{"formula": "AgCrS2", "space_group": "R-3m", "share_of_atoms": 0.571, "formation_energy_eV_per_atom": -0.744, "structure_is_by_analogy": true}, {"formula": "NbS3", "space_group": "P2_1/m", "share_of_atoms": 0.182, "formation_energy_eV_per_atom": -0.947, "structure_is_from": "the Materials Project"}, {"formula": "Cr2S3", "space_group": "R-3", "share_of_atoms": 0.162, "formation_energy_eV_per_atom": -1.044, "structure_is_from": "the Materials Project"}, {"formula": "CrNb4S8", "space_group": "P6_3/mmc", "share_of_atoms": 0.084, "formation_energy_eV_per_atom": -1.31, "structure_is_from": "the Materials Project"}], "energy_above_that_mixture_meV_per_atom": 10}, "structure": {"cell": {"a": 7.217, "b": 7.299, "c": 10.254}, "sites": [["Ag", "4e", 0.2332, 0.2407, 0.3776], ["Cr", "2a", 0.2544, 0, 0], ["Cr", "2b", 0.2567, 0.5, 0], ["Cr", "2c", 0, 0.7513, 0.25], ["Nb", "2d", 0.5, 0.7299, 0.25], ["S", "4e", 0.0391, 0.2514, 0.9837], ["S", "4e", 0.2441, 0.4833, 0.7622], ["S", "4e", 0.25, 0.0282, 0.7636], ["S", "4e", 0.4816, 0.2491, 0.989]], "relaxed_in": "r²SCAN", "before_relaxation": {"source": "a calculated one from the Materials Project", "space_group": "P222_1", "cell": {"a": 7.305, "b": 7.331, "c": 10.211}, "sites": [["Ag", "4e", 0.2311, 0.2219, 0.3838], ["Cr", "2a", 0.2544, 0, 0], ["Cr", "2b", 0.2633, 0.5, 0], ["Cr", "2c", 0, 0.7435, 0.25], ["Nb", "2d", 0.5, 0.7037, 0.25], ["S", "4e", 0.0452, 0.2551, 0.9835], ["S", "4e", 0.2397, 0.497, 0.7614], ["S", "4e", 0.2497, 0.0424, 0.7633], ["S", "4e", 0.4792, 0.2472, 0.9885]]}}, "notes_on_the_results": {"notes": ["Through its 4 S, Ag shares corners with 9 Cr and 3 Nb. Through its 6 S, each Cr shares edges with 4 Cr and 2 Nb, and corners with 6 Ag. Through its 6 S, Nb shares edges with 6 Cr, and corners with 6 Ag.", "The AgCrS₂ in the mixture lies 14 meV per atom below a measured form, which is in space group R3m (COD 1534298).", "Another structure of this formula, one from the Materials Project in space group C2, lies 1 meV per atom above the crystal, which counts as a tie, and has nearly the same volume.", "Calculated moments can open a gap as narrow as this crystal's in one that is really a metal, as r²SCAN's do in TaSe₂, though a real gap may also be wider."]}, "run_times": {"relaxation_and_ground_state": ["The learned potential PET-OMat, first guess at the structure, which DFT may not use (28 atoms): 10 s on 4 vCPUs (Intel Xeon).", "r²SCAN single point, 2 runs (28 atoms): 33 s (36 k-points, light settings) and 67 s (24 k-points, spin-polarised) on 4 vCPUs (AMD EPYC).", "r²SCAN single point, 35 runs (spin-polarised): from 11 s (28 atoms, 36 k-points, light settings) to 76 s (56 atoms, 36 k-points) on 16 vCPUs (AMD EPYC), summing to 16 min.", "r²SCAN relaxation (28 atoms, 36 k-points, spin-polarised, 7 steps): 44 s on 16 vCPUs (AMD EPYC).", "r²SCAN single point with band energies, 2 runs (56 atoms, 36 k-points, spin-polarised): 1.9 min (bands at 9 k-points) and 3.5 min (bands at 58 k-points) on 16 vCPUs (AMD EPYC).", "Together these used 6.0 vCPU-hours."]}}